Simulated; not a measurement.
{"formula": "BaBiIO6", "space_group": "P312", "property": "orbital make-up of the electronic states", "method": {"name": "r²SCAN, with Löwdin's projections of the states", "program": "our DFT code", "known_error": "In our tests on 61 crystals, our DFT code and VASP agreed within 0.05 eV on a centre and 1 point on a share nine times in ten, but another choice of orbitals often changes a share by 10 to 60% of itself, and typically moves a centre by 0.1 eV, or by 0.3 for an early metal's d and 0.7 for a metal's p."}, "notes": ["Our DFT code projects the states on free atoms' orbitals, made orthogonal by Löwdin's method, and our own script averages over energy, so counts and shares are approximate.", "A shell's centre is the mean energy of the middle 80% of its filled states, over all its element's atoms, and its marks are the means around their 10% and 90% points. Its count includes its share of the bonds, so a formally empty shell has one too.", "What a shell has below the lowest energy that is counted, as in the 2s bands of N, O and F, is left out, so its count can be short.", "Energies are from the valence-band top, and states are counted down to −12 eV, or −17 for Ba 5p and Bi 6s. A shell may have gaps between its marks, so its centre is a mean and needn't be a level. Weight in a distant band can pull a mark far out, and the centre too.", "The shares of the highest filled and the lowest empty state are means over any states that are degenerate with them. Those within 0.3 eV can differ, since a flatter band nearby can outweigh that state.", "The rest of the states lies in shells that aren't named, such as most elements' outer s, or in no orbital, as between the atoms. Most metals' empty p shells aren't projected on, so their neighbours' counts and shares take in part of that weight.", "The empty d shell of Ba is projected on for the shares, and not for the counts.", "The d shell of Ba is wide enough to take in part of the neighbours' states, so its weight in the filled states can be too high.", "These states are calculated without spin–orbit coupling, which would split Ba 5p, Bi 6p and I 5p.", "The remaining notes are on the crystal's structure and ground state.", "With spin–orbit coupling a gap in r²SCAN is usually too narrow, so it needn't be nearer the real one than the gap without."], "values": {"filled_shells": {"Ba 5p": {"electrons_per_atom": 5.9, "centre_eV": -10.96, "lower_mark_eV": -11.4, "upper_mark_eV": -9.9}, "Bi 6s": {"electrons_per_atom": 1.9, "centre_eV": -7.89, "lower_mark_eV": -11.2, "upper_mark_eV": -0.2}, "Bi 6p": {"electrons_per_atom": 1.3, "centre_eV": -3.9, "lower_mark_eV": -6.6, "upper_mark_eV": -2.0}, "I 5p": {"electrons_per_atom": 1.4, "centre_eV": -6.27, "lower_mark_eV": -6.5, "upper_mark_eV": -6.0}, "O 2p": {"electrons_per_atom": 5.0, "centre_eV": -2.61, "lower_mark_eV": -6.4, "upper_mark_eV": -0.8}}, "shares_within_0.3_eV_of_the_valence_band_top_percent": {"O 2p": 76, "Bi 6s": 19, "Ba 5d": 1, "the rest": 4}, "shares_within_0.3_eV_of_the_conduction_band_bottom_percent": {"O 2p": 51, "Bi 6p": 7, "Ba 5d": 5, "Bi 6s": 1, "I 5p": 1, "the rest": 35}, "shares_of_the_highest_filled_state_percent": {"O 2p": 77, "Bi 6s": 20, "the rest": 3}, "shares_of_the_lowest_empty_state_percent": {"O 2p": 51, "Ba 5d": 12, "Bi 6p": 2, "the rest": 35}}, "structure": {"cell": {"a": 5.776, "c": 5.441}, "sites": [["Ba", "1a", 0, 0, 0], ["Bi", "1d", "1/3", "2/3", 0.5], ["I", "1f", "2/3", "1/3", 0.5], ["O", "6l", 0.4042, 0.0593, 0.6995]], "relaxed_in": "r²SCAN", "starting_structure": "a calculated one from the Alexandria database"}, "ground_state": {"method": "r²SCAN", "program": "our DFT code", "energy_above_hull_meV_per_atom": 32, "magnetic_order": "none"}, "notes_on_the_results": {"notes": ["The highest energy at which Ba 5p holds most of the states is −10.28 eV, with no empty range between that and the next filled states.", "The remaining notes are on the crystal's structure and ground state.", "Without spin–orbit coupling, a wide gap in r²SCAN of an oxide of Bi is typically within about 10% of the measured edge of absorption."]}, "run_times": {"this_property": ["Our DFT code, r²SCAN single point with density of states, 2 runs (9 atoms, 5×5×5 k-mesh, 1,210-point k-mesh for the density of states): 18 to 20 s each on 16 vCPUs (Intel Xeon).", "Of these, the runs added for the analysis of the shells (methods run: r²SCAN) used 5.3 vCPU-minutes.", "Of these, the runs added for the analysis of the band edges (methods run: r²SCAN) used 4.8 vCPU-minutes.", "A calculation may also rest on runs that weren't added for it."]}}